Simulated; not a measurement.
{"formula": "V4Mn5Fe", "space_group": "P4/mmm", "property": "electric field gradients and quadrupole couplings", "method": {"name": "r²SCAN", "program": "dft", "known_error": "In our tests on 74 crystals, none a known magnet or with a U, 83 quadrupole couplings lay typically 10% from the measured ones, but small ones can be far off, and in four salts with nearly degenerate d orbitals Fe's Mössbauer splittings were mostly 1.6 to 3 times too large."}, "notes": ["The gradients are for atoms at rest. Vzz is the tensor's principal value of largest size. A coupling is the size of eQVzz/h, for the isotope's tabulated quadrupole moment Q (Stone, IAEA, INDC(NDS)-0833, 2021). A site's number counts its element's sites in the structure's order.", "The gradients are those of the magnetic state, whose order, uneven filling of the orbitals or slight distortion can give a site a gradient or an asymmetry that the structure's symmetry forbids. Where it makes a site's atoms differ, the largest is given. An NQR line leaves out the hyperfine field of that order, which would split it.", "The remaining notes are on the crystal's structure and ground state.", "r²SCAN puts the magnetic metals Cr, Fe and Co too low in energy beside many of their compounds, so one that has been made can seem unstable, most of all where that element is among its competing phases.", "r²SCAN can give a metal moments that are too large, or that the real one lacks, and can choose the wrong order.", "r²SCAN's large moments on V made several metals' volumes over 5% too large in our tests."], "caution": "Some of these results are doubtful; see the notes after them.", "structure": {"cell": {"a": 2.983, "c": 14.707}, "sites": [["V", "2g", 0, 0, 0.1011], ["V", "2g", 0, 0, 0.3036], ["Mn", "1c", 0.5, 0.5, 0], ["Mn", "2h", 0.5, 0.5, 0.2009], ["Mn", "2h", 0.5, 0.5, 0.3988], ["Fe", "1b", 0, 0, 0.5]], "relaxed_in": "r²SCAN", "starting_structure": "a calculated one from the Alexandria database"}, "values": {"sites": {"V1": {"Vzz_1e21_V_per_m2": -0.03}, "V2": {"Vzz_1e21_V_per_m2": 0.01}, "Mn1": {"Vzz_1e21_V_per_m2": -0.4, "asymmetry": 0.0, "isotope": "55Mn", "quadrupole_coupling_size_MHz": 3.21, "highest_NQR_line_MHz": 0.962}, "Mn2": {"Vzz_1e21_V_per_m2": -0.43, "asymmetry": 0.0, "isotope": "55Mn", "quadrupole_coupling_size_MHz": 3.4, "highest_NQR_line_MHz": 1.02}, "Mn3": {"Vzz_1e21_V_per_m2": -0.25, "asymmetry": 0.0, "isotope": "55Mn", "quadrupole_coupling_size_MHz": 1.99, "highest_NQR_line_MHz": 0.598}, "Fe": {"Vzz_1e21_V_per_m2": -0.16, "asymmetry": 0.0}}}, "ground_state": {"method": "r²SCAN", "program": "dft", "energy_above_hull_meV_per_atom": 48, "magnetic_order": "ferrimagnetic"}, "notes_on_the_results": {"notes": ["By Löwdin's projections, V1's d orbitals hold 3.94 electrons, and dxy + dx²−y² − (dxz + dyz)/2 − dz² is 0.00, with z along the axis of Vzz; V2's d orbitals hold 3.95 electrons, and dxy + dx²−y² − (dxz + dyz)/2 − dz² is +0.01, with z along the axis of Vzz. These counts move charge from anions to cations, so they compare only between sites with like neighbours, and to about 0.03 electron. A positive imbalance makes Vzz more positive, but uneven p orbitals, which aren't counted, often outweigh it.", "At Mn1, Mn2, Mn3 and Fe, a coarser mesh of k-points may change the gradient by up to a quarter, or by 0.04 × 10²¹ V/m² where it is small.", "At V1 the asymmetry comes out as 0.00, with Vzz along c, and 51V's coupling and highest NQR line as 0.034 and 0.007 MHz. Only Vzz is given as a value, and it shows only that the gradient is near zero, since in a metal so small a one may be mostly the k-mesh's noise.", "At V2 the asymmetry comes out as 0.00, with Vzz along c, and 51V's coupling and highest NQR line as 0.012 and 0.003 MHz. Only Vzz is given as a value, and it shows only that the gradient is near zero, since in a metal so small a one may be mostly the k-mesh's noise."]}, "run_times": {"this_property": ["r²SCAN single point with electric field gradients, 2 runs (10 atoms, spin-polarised): 64 s (1,350 k-points) and 1.8 min (2,888 k-points) on 16 vCPUs (AMD EPYC).", "r²SCAN single point (10 atoms, 676 k-points, spin-polarised): 2.0 min on 4 vCPUs (AMD EPYC).", "Together these used 55 vCPU-minutes."]}}